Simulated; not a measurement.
{"formula": "ScTiSe3", "space_group": "C2/m", "property": "altermagnetism and spin splitting", "method": {"name": "r²SCAN", "program": "dft", "known_error": "Its classing of a given order agreed with a second analysis for all 137 antiferromagnets in our tests, so it is as sure as the calculated order and structure."}, "notes": ["The remaining notes are on the crystal's structure and ground state.", "r²SCAN can give a metal moments that are too large, or that the real one lacks, and can choose the wrong order."], "caution": "The crystal's structure or ground state is in some doubt; see the notes after the results.", "structure": {"cell": {"a": 6.495, "b": 11.466, "c": 6.466, "beta": 109.24}, "sites": [["Sc", "4g", 0, 0.1663, 0], ["Ti", "4h", 0, 0.3472, 0.5], ["Se", "4i", 0.2601, 0, 0.25], ["Se", "8j", 0.2426, 0.1755, 0.7367]], "relaxed_in": "r²SCAN", "starting_structure": "a calculated one from the Alexandria database"}, "values": {"is_altermagnet": false, "largest_spin_moment_within_a_sphere_μB": 0.72}, "ground_state": {"method": "r²SCAN", "program": "dft", "energy_above_hull_meV_per_atom": 76, "magnetic_order": "antiferromagnetic"}, "notes_on_the_results": {"notes": ["In the calculated order, spins are parallel out to 3.94 Å, and opposed in all of the Ti–Ti pairs at 6.47 Å and in none at 6.49 Å. The real crystal's pattern can be another.", "It isn't an altermagnet, since a translation takes one spin's atoms to the other's, which makes the two spins' bands the same at every k-point. None of the orders that were searched is one.", "The remaining notes are on the crystal's structure and ground state.", "The ground state's bands, in r²SCAN, touch or overlap only slightly, and that functional can close a real gap."]}}